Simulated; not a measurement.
{"material": "AlN with Sb on 16.7% of the cation sites, stress-free", "series": ["AlN with 8 X on cation sites, in a cell of 48 formula units, stress-free: the element X changes", "AlN with n Sb on cation sites, in a cell of 48 formula units, stress-free: the number n changes"], "method": "Plane-wave PAW DFT in our DFT code, with static nuclei, in a neutral periodic cell of 48 formula units, Al40Sb8N48. Structures were searched with the learned potential PET-MAD, which also proposed the steps, and relaxed on r²SCAN+rVV10's forces at the k-point (¼, ¼, ¼). Values in r²SCAN, PBEsol and LDA are each relaxed again in that functional, on its own lattice, and HSE06's are single points on the r²SCAN+rVV10 structures. Energies, gaps and charges are taken on four k-points that include Γ, after a search for lower electronic states, which also tries spin in the main method, and in the others if the gap is narrow. A gap is between the last filled and the first empty level there, a defect's included. The smooth cutoff is centred at 570 eV, or 510 eV in HSE06. The cell's size and c/a are free, and it keeps its hexagonal or cubic shape. The cations are in one fixed quasi-random arrangement. Coordinations are Hoppe's effective ones, with their weighted bond lengths. The layered structure is the wurtzite's own cell, relaxed with each column's mean buckling held at zero, so it needn't be a minimum. Rock salt and zinc blende have a quasi-random arrangement of their own. Two cells' levels are lined up by the mean electrostatic potential at their N atoms. There is no vibrational, surface or interface energy.", "known_errors": ["The checks against measurements give mean differences, for r²SCAN+rVV10 unless another method is named. Our marks were set beforehand. A value's is in brackets, and changes between compositions or stresses have to be within 50% of their size, with 80% going the right way.", "The lattice constant a, against AlScN and GaScN films: 0.8% off on 13 values (mark 1%); the changes are 31% off; 9 of 9 go the right way. This met our marks.", "The ratio c/a, against AlScN, AlBN, GaScN and ZnMgO films: 0.9% off on 20 values (mark 1.5%); the changes are 33% off; 12 of 12 go the right way. This met our marks.", "The HSE06 gap, against AlScN, AlBN, AlYN and ZnMgO films: 12% off on 13 values (mark 10%); the changes are 39% off; 7 of 8 go the right way. This missed our marks.", "The dopant's share past which rock salt is lower than wurtzite, against where it first appears in films: 33% off on 4 values (mark 25%). This missed our marks. It's 49% against 35 to 40% in AlScN, 37% against 58% in ZnMgO, and 19% against 30% in AlCrN.", "Other dopants weren't checked, nor the effects of vacancies or strain.", "VASP's r²SCAN+rVV10 differs by 1% on 7 energies (of 339 meV per formula unit on average).", "In undoped crystals, on 33 energies (of 350 meV per formula unit on average), the differences from the RPA are 3% for r²SCAN+rVV10, 5% for r²SCAN, 9% for PBEsol, 6% for LDA and 4% for HSE06.", "A doped cell's stress-free phases are searched twice, the second time harder. So a lower form may remain.", "Another quasi-random arrangement of the dopants changed 36 energies between phases by 5% on average, and 27 meV per formula unit at most."], "energy_over_the_wurtzite_phase_meV_per_formula_unit": {"layered hexagonal (held flat)": {"r²SCAN+rVV10": 276.4, "r²SCAN": 283.4, "PBEsol": 237.9, "LDA": 240.1, "HSE06": 270.9, "methods_agree_on_the_sign": "yes"}, "zinc blende": {"r²SCAN+rVV10": 11.8, "r²SCAN": 11.4, "PBEsol": 7.7, "LDA": 7.6, "HSE06": 22.2, "methods_agree_on_the_sign": "yes"}}, "lowest_of_these": {"r²SCAN+rVV10": "wurtzite", "r²SCAN": "wurtzite", "PBEsol": "wurtzite", "LDA": "wurtzite", "HSE06": "wurtzite"}, "changes": {"from": "AlN, stress-free", "the layered hexagonal (held flat) phase's energy over the wurtzite phase's, in meV per formula unit": {"r²SCAN+rVV10": 59.0, "r²SCAN": 56.0, "PBEsol": 53.2, "LDA": 58.9, "HSE06": 55.0, "methods_agree_on_the_sign": "yes"}, "the zinc blende phase's energy over the wurtzite phase's, in meV per formula unit": {"r²SCAN+rVV10": -36.1, "r²SCAN": -36.9, "PBEsol": -36.8, "LDA": -37.5, "HSE06": -30.1, "methods_agree_on_the_sign": "yes"}, "the wurtzite phase's gap, in eV": {"r²SCAN+rVV10": -4.17, "r²SCAN": -4.18, "PBEsol": -3.59, "LDA": -3.89, "HSE06": -4.53, "methods_agree_on_the_sign": "yes"}, "the wurtzite phase's last filled and first empty levels, in eV": {"HSE06": [3.13, -1.4]}}, "phases": {"wurtzite": {"search": "PET-MAD relaxed 51 starts, of which 51 kept this phase, and r²SCAN+rVV10 refined 5.", "r²SCAN+rVV10": {"a_A": 3.186, "c_A": 5.131, "c_over_a": 1.61, "mean_u": 0.3762, "least_and_most_buckling_of_a_column_A": [0.14, 0.95], "volume_per_cation_site_A3": 22.56, "by_element": {"Al": {"coordination": 4.0, "bond_A": 1.91, "bader_charge_e": 2.49}, "Sb": {"coordination": 3.3, "bond_A": 2.132, "bader_charge_e": 1.47}, "N": {"coordination": 3.7, "bond_A": 1.924, "bader_charge_e": -2.32}}}, "r²SCAN": {"a_A": 3.192, "c_A": 5.139}, "PBEsol": {"a_A": 3.193, "c_A": 5.14}, "LDA": {"a_A": 3.168, "c_A": 5.101}, "gap_eV": {"r²SCAN+rVV10": 0.72, "r²SCAN": 0.72, "PBEsol": 0.52, "LDA": 0.53, "HSE06": 1.1}}, "layered hexagonal (held flat)": {"r²SCAN+rVV10": {"a_A": 3.425, "c_A": 4.267, "c_over_a": 1.246, "mean_u": 0.5, "least_and_most_buckling_of_a_column_A": [0.0, 0.0], "volume_per_cation_site_A3": 21.67, "by_element": {"Al": {"coordination": 4.4, "bond_A": 1.957, "bader_charge_e": 2.51}, "Sb": {"coordination": 3.8, "bond_A": 2.17, "bader_charge_e": 1.55}, "N": {"coordination": 4.2, "bond_A": 1.972, "bader_charge_e": -2.35}}}, "r²SCAN": {"a_A": 3.43, "c_A": 4.276}, "PBEsol": {"a_A": 3.434, "c_A": 4.269}, "LDA": {"a_A": 3.409, "c_A": 4.229}, "gap_eV": {"r²SCAN+rVV10": 0.87, "r²SCAN": 0.89, "PBEsol": 0.75, "LDA": 0.77, "HSE06": 1.33}, "last_filled_and_first_empty_levels'_shifts_from_the_wurtzite_phase_eV": {"HSE06": [-0.2, 0.04]}}, "rock salt": {"search": "PET-MAD relaxed 75 starts, of which 55 kept this phase, and r²SCAN+rVV10 refined 7.", "not_found": "In r²SCAN+rVV10 it distorted past our own limit of 0.40 Å rms. It ended 0.85 Å rms from that lattice's sites. That end lies at +327.6 meV per formula unit from the wurtzite phase."}, "zinc blende": {"search": "PET-MAD relaxed 51 starts, of which 51 kept this phase, and r²SCAN+rVV10 refined 3.", "r²SCAN+rVV10": {"a_A": 4.492, "volume_per_cation_site_A3": 22.66, "by_element": {"Al": {"coordination": 4.0, "bond_A": 1.904, "bader_charge_e": 2.49}, "Sb": {"coordination": 3.6, "bond_A": 2.183, "bader_charge_e": 1.46}, "N": {"coordination": 3.6, "bond_A": 1.917, "bader_charge_e": -2.31}}}, "r²SCAN": {"a_A": 4.5}, "PBEsol": {"a_A": 4.501}, "LDA": {"a_A": 4.466}, "gap_eV": {"r²SCAN+rVV10": 0.92, "r²SCAN": 0.93, "PBEsol": 0.72, "LDA": 0.72, "HSE06": 1.34}, "last_filled_and_first_empty_levels'_shifts_from_the_wurtzite_phase_eV": {"HSE06": [-0.03, 0.21]}}}, "r²SCAN+rVV10_structure_of_the_wurtzite_phase": {"cell_A": [[9.559, 0.0, 0.0], [0.0, 11.038, 0.0], [0.0, 0.0, 10.262]], "fractional_positions": {"Al": "0.0007 0.0004 0.0097; 0.1627 0.2481 0.0003; 0.0032 0.1646 0.2594; 0.1603 0.4057 0.2443; 0.9971 0.0136 0.5100; 0.1732 0.2629 0.5179; 0.9868 0.1559 0.7629; 0.1552 0.3970 0.7484; 0.0044 0.4987 0.9940; 0.1678 0.7498 0.0051; 0.0043 0.6687 0.2525; 0.1668 0.9227 0.2517; 0.0034 0.5036 0.5073; 0.1526 0.7718 0.5055; 0.0024 0.6663 0.7543; 0.1547 0.9231 0.7611; 0.3255 0.0023 0.0016; 0.4967 0.2441 0.0004; 0.3320 0.1717 0.2474; 0.4943 0.4146 0.2323; 0.5003 0.2477 0.4977; 0.3224 0.1692 0.7543; 0.3337 0.4943 0.0007; 0.5084 0.7468 0.9693; 0.5150 0.9236 0.2459; 0.5176 0.7600 0.5076; 0.4924 0.9258 0.7421; 0.8340 0.2492 0.0041; 0.6702 0.1766 0.2585; 0.6826 0.9973 0.4957; 0.8378 0.2474 0.5107; 0.6687 0.1591 0.7490; 0.8453 0.4066 0.7546; 0.6613 0.5034 0.9692; 0.8362 0.7420 0.9911; 0.8428 0.9158 0.2615; 0.6758 0.4956 0.5120; 0.8400 0.7524 0.5118; 0.6765 0.6644 0.7187; 0.8330 0.9130 0.7466", "Sb": "0.3431 0.9915 0.4967; 0.4855 0.4211 0.7343; 0.3395 0.6675 0.2721; 0.3344 0.5075 0.4889; 0.3237 0.6477 0.7329; 0.6619 0.9819 0.0108; 0.8235 0.4307 0.2567; 0.6504 0.6765 0.2402", "N": "0.0007 0.0015 0.1939; 0.1608 0.2419 0.1868; 0.0002 0.1731 0.4463; 0.1446 0.4139 0.4258; 0.9913 0.9993 0.6969; 0.1435 0.2275 0.7061; 0.9934 0.1622 0.9491; 0.1656 0.4120 0.9342; 0.0102 0.5044 0.1827; 0.1599 0.7577 0.1926; 0.0023 0.6687 0.4417; 0.1461 0.9347 0.4372; 0.0045 0.4989 0.6942; 0.1488 0.7680 0.6910; 0.0062 0.6641 0.9403; 0.1617 0.9167 0.9487; 0.3391 0.0017 0.1930; 0.5051 0.2459 0.1864; 0.3284 0.1843 0.4325; 0.5245 0.4091 0.4240; 0.3183 0.0037 0.7065; 0.5054 0.2325 0.6886; 0.3297 0.1665 0.9439; 0.4956 0.4035 0.9327; 0.3202 0.4659 0.1757; 0.5731 0.8121 0.1208; 0.3342 0.7654 0.4502; 0.5769 0.8882 0.4067; 0.2985 0.3779 0.6280; 0.4962 0.7618 0.6985; 0.3348 0.6677 0.9565; 0.4846 0.9259 0.9228; 0.6852 0.0177 0.2003; 0.8386 0.2489 0.1932; 0.6715 0.1664 0.4440; 0.8430 0.4128 0.4627; 0.6670 0.9953 0.6878; 0.8314 0.2423 0.6982; 0.6668 0.1620 0.9410; 0.8360 0.4129 0.9431; 0.5983 0.5268 0.1326; 0.8529 0.7559 0.1797; 0.6747 0.6613 0.5219; 0.8514 0.9171 0.4477; 0.6891 0.4840 0.6977; 0.8473 0.7534 0.6973; 0.6750 0.6664 0.9104; 0.8398 0.9123 0.9374"}}, "run_times": ["one phase's search with PET-MAD, and its r²SCAN+rVV10 relaxations in our DFT code, 6 runs (96 atoms): 234 to 1,358 s each on 8 vCPUs (AMD EPYC, Intel Xeon).", "one route's r²SCAN+rVV10 relaxations and elastic bands in our DFT code, with starts and steps from PET-MAD (96 atoms): 8,103 s on 8 vCPUs (AMD EPYC).", "r²SCAN+rVV10 single points in our DFT code, with a search for lower electronic states and Bader charges (96 atoms): 849 s on 8 vCPUs (AMD EPYC 9755).", "the phases, bands and saddle relaxed again in r²SCAN, in our DFT code, with steps from PET-MAD (96 atoms): 4,973 s on 8 vCPUs (AMD EPYC).", "r²SCAN single points in our DFT code, with a search for lower electronic states (96 atoms): 107 s on 8 vCPUs (Intel Xeon).", "the phases, bands and saddle relaxed again in PBEsol, in our DFT code, with steps from PET-MAD (96 atoms): 6,098 s on 8 vCPUs (Intel Xeon).", "PBEsol single points in our DFT code, with a search for lower electronic states (96 atoms): 86 s on 8 vCPUs (AMD EPYC).", "the phases, bands and saddle relaxed again in LDA, in our DFT code, with steps from PET-MAD (96 atoms): 3,690 s on 8 vCPUs (Intel Xeon).", "LDA single points in our DFT code, with a search for lower electronic states (96 atoms): 202 s on 8 vCPUs (Intel Xeon).", "HSE06 single points in our DFT code, with a search for lower electronic states (96 atoms): 2,515 s on 16 vCPUs (AMD EPYC)."]}